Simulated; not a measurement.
{"formula": "Ag2CdGeTeSe3", "space_group": "Cm", "property": "point defect", "of": {"defect": "Se vacancy", "site": ["Se", "4b", 0.3644, 0.2721, 0.2451]}, "method": {"name": "HSE06 supercell at one k-point, with the atoms held where r²SCAN+rVV10 left them after a search in PBEsol, and corrected for its size", "program": "VASP 6.6.1, with our DFT code for the band gap and the permittivities, and pydefect 0.10.1 for the correction", "known_error": "Seven anion vacancies' levels were 0.5 eV from measured ones on average."}, "notes": ["The remaining notes are on the crystal's structure and ground state.", "r²SCAN+rVV10 puts Cu's and Ag's filled d levels too high, so such a compound's gap is typically 0.6 to 1.1 eV too narrow, and can close."], "caution": "Some of these results are doubtful; see the notes after them.", "values": {"host_band_gap_eV": 0.7, "stable_charges": null, "transition_levels": [{"charges": "+1/0", "above_valence_band_eV": null, "below_conduction_band_eV": null}]}, "structure": {"cell": {"a": 8.529, "b": 8.358, "c": 7.38, "beta": 124.12}, "sites": [["Ag", "4b", 0, 0.2287, 0], ["Cd", "2a", 0.4705, 0, 0.4801], ["Ge", "2a", 0.9653, 0, 0.4816], ["Te", "2a", 0.3313, 0, 0.7476], ["Se", "2a", 0.8499, 0, 0.7087], ["Se", "4b", 0.3644, 0.2721, 0.2451]], "relaxed_in": "r²SCAN+rVV10", "starting_structure": "a calculated one from the Open Quantum Materials Database"}, "ground_state": {"method": "r²SCAN+rVV10", "program": "our DFT code", "energy_above_hull_meV_per_atom": 40, "magnetic_order": "none"}, "notes_on_the_results": {"notes": ["Charges from +2 to 0 were calculated, in a supercell of 48 atoms whose images lie 11.2 Å apart. There, at one mean-value k-point, away from Γ, VASP relaxed nine defect structures with PBEsol, and then, with r²SCAN+rVV10, the best at each charge that the defect held. A relaxation stops, often at its first step in the second functional, once it is predicted to gain under 4 meV more in the first or 8 meV in the second, and that gain is counted. One that runs out of steps may have up to 50 meV left. The size correction (after Kumagai and Oba) uses a static permittivity of 10.6 to 11.8 by axis, from our DFT code's perturbation theory with r²SCAN. That functional gives this crystal a direct gap of only 0.20 eV, so the permittivity is a rough one, from a coarse k-mesh that avoids the points of high symmetry. Of two sites it is on the one that is lowest at a charge of +2, by 0.04 eV in PBEsol. Its other charges were started only there, and on another site its levels may differ.", "VASP then ran HSE06 on two of the defect's structures and on the perfect cell, with the atoms held. Those are the states that were stable in r²SCAN or might become so, and the hybrid hasn't tested any other charge. The valence-band top is the perfect cell's highest level, moved by r²SCAN's step from its k-point to the true top, and the gap of 0.7 eV is HSE06's by our DFT code. These values leave out spin–orbit coupling, which narrows the ground state's gap by 0.05 eV.", "A carrier is widely spread in the hybrid. In so small a cell its exchange with itself and the size correction then make its level too deep, so that isn't settled.", "As the Fermi level rises through the gap, the defect's charge seems to go from +1 to 0. (+1/0) isn't settled, and came out 0.12 eV above the valence-band top and 0.58 eV below the conduction-band bottom. No negative state was found to be stable in the gap.", "Counting from the valence-band top, the study from r²SCAN+rVV10's energies, in the same gap, has no level in the gap.", "At a charge of +1, with one unpaired electron and 45% of the atoms' spin on one Te, one Ge and one Se, its nearest Ge (at first 2.39 Å away) moves about 0.3 Å inwards, its 2 nearest Ag (at first 2.60 to 2.64 Å away) move by 0.6 to 0.8 Å outwards, and its nearest Cd (at first 2.69 Å away) moves about 0.85 Å outwards. At a charge of 0, its nearest Ge (at first 2.39 Å away) moves about 0.5 Å inwards, its 2 nearest Ag (at first 2.60 to 2.64 Å away) move by 0.6 to 0.9 Å outwards, and its nearest Cd (at first 2.69 Å away) moves about 0.8 Å outwards.", "At a charge of +1 a carrier has a wide orbital, which in so small a cell gains up to 0.10 eV too much by exchange with itself, so it may be bound that much less.", "No run was made at a negative charge, since the search stops where PBEsol shows no level of the defect's own for more electrons, so such a state isn't ruled out."]}, "run_times": {"this_property": ["Our DFT code, r²SCAN single point, 2 runs (8 atoms): 15 s (45 k-points) and 33 s (180 k-points) on 4 vCPUs (Intel Xeon).", "Our DFT code, r²SCAN single point with band energies (8 atoms, 96 k-points, bands at 194 k-points): 19 s on 16 vCPUs (AMD EPYC).", "Our DFT code, r²SCAN single point with band energies, 3 runs (8 atoms): from 17 s (96 k-points, bands at 5 k-points) to 20 s (100 k-points, bands at 4 k-points) on 4 vCPUs, summing to 56 s.", "Our DFT code, HSE06 single point with band energies, 2 runs (8 atoms, 75 k-points): 2.3 min (bands at 1 k-point) and 3.0 min (bands at 5 k-points) on 16 vCPUs (AMD EPYC).", "Our DFT code, HSE06 single point (8 atoms, 75 k-points): 2.0 min on 16 vCPUs (AMD EPYC).", "Our DFT code, r²SCAN DFPT permittivity and Born charges with their ground state (8 atoms, 36 k-points): 2.0 min on 16 vCPUs (AMD EPYC).", "Our DFT code, r²SCAN DFPT Γ-point phonons with their ground state (8 atoms, 36 k-points): 11 min on 16 vCPUs (AMD EPYC).", "pydefect, finite-size charge corrections, 8 runs: 2 to 3 s each on 4 vCPUs, summing to 18 s.", "Its runs, timed or not, include those on the perfect crystal, and the semilocal search for the defect's structures."]}}